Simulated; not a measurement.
{"formula": "Y6Co2Cu", "space_group": "Immm", "property": "orbital make-up of the electronic states", "method": {"name": "r²SCAN, with Löwdin's projections of the states", "program": "our DFT code", "known_error": "In our tests on 61 crystals, our DFT code and VASP agreed within 0.05 eV on a centre and 1 point on a share nine times in ten, but another choice of orbitals often changes a share by 10 to 60% of itself, and typically moves a centre by 0.1 eV, or by 0.3 for an early metal's d and 0.7 for a metal's p."}, "notes": ["Our DFT code projects the states on free atoms' orbitals, made orthogonal by Löwdin's method, and our own script averages over energy, so counts and shares are approximate.", "A shell's centre is the mean energy of the middle 80% of its filled states, over all its element's atoms, and its marks are the means around their 10% and 90% points. Its count includes its share of the bonds, so a formally empty shell has one too.", "Energies are from the Fermi level, and states are counted down to −12 eV, or −17 for Y 4d. A shell may have gaps between its marks, so its centre is a mean and needn't be a level. Weight in a distant band can pull a mark far out, and the centre too.", "Densities of states are of both spins, and are converged to about 5%, except beside narrow peaks and in dips. Those at the Fermi level are averaged over about 0.1 eV, so beside a steep edge they take in its tail.", "The rest of the states lies in shells that aren't named, such as most elements' outer s, or in no orbital, as between the atoms. Most metals' empty p shells aren't projected on, so their neighbours' counts and shares take in part of that weight.", "The d shell of Y is wide enough to take in part of the neighbours' states, so its weight in the filled states and at the Fermi level can be too high.", "The remaining notes are on the crystal's structure and ground state.", "r²SCAN puts the magnetic metals Cr, Fe and Co too low in energy beside many of their compounds, so one that has been made can seem unstable, most of all where that element is among its competing phases.", "r²SCAN can give a metal moments that are too large, or that the real one lacks, and can choose the wrong order."], "structure": {"cell": {"a": 9.353, "b": 9.57, "c": 9.771}, "sites": [["Y", "8l", 0, 0.3125, 0.2444], ["Y", "8m", 0.1857, 0, 0.1706], ["Y", "8n", 0.2741, 0.3247, 0], ["Co", "4g", 0, 0.1683, 0], ["Co", "4i", 0, 0, 0.389], ["Cu", "2b", 0, 0.5, 0.5], ["Cu", "2d", 0.5, 0, 0.5]], "relaxed_in": "r²SCAN", "starting_structure": "a calculated one from the Alexandria database"}, "values": {"filled_shells": {"Y 4d": {"electrons_per_atom": 2.1, "centre_eV": -1.4, "lower_mark_eV": -3.1, "upper_mark_eV": -0.2}, "Co 3d": {"electrons_per_atom": 7.9, "centre_eV": -1.74, "lower_mark_eV": -2.8, "upper_mark_eV": -0.7}, "Cu 3d": {"electrons_per_atom": 9.7, "centre_eV": -2.9, "lower_mark_eV": -3.2, "upper_mark_eV": -2.5}}, "states_at_the_fermi_level_per_eV_per_atom": 0.85, "mean_states_per_eV_per_atom_in_ranges_from_the_fermi_level": {"−1.5 to 0 eV": 1.07, "−0.3 to 0 eV": 0.93, "0 to 0.3 eV": 0.82, "0 to 1.5 eV": 1.03}, "shares_at_the_fermi_level_percent": {"Y 4d": 66, "Co 3d": 15, "Cu 3d": 2, "the rest": 17}, "states_at_the_fermi_level_per_eV_per_atom_of_its_element": {"Y 4d": 0.85, "Co 3d": 0.58, "Cu 3d": 0.12}}, "ground_state": {"method": "r²SCAN", "program": "our DFT code", "energy_above_hull_meV_per_atom": 45, "magnetic_order": "antiferromagnetic"}, "notes_on_the_results": {"notes": ["Within 1.5 eV of the Fermi level the density of states, per eV and atom and averaged over about 0.1 eV, is highest (1.56) at the upper end of that range. Within 1.5 eV of the Fermi level it is lowest (0.66) at +0.75 eV."]}, "run_times": {"this_property": ["Our DFT code, r²SCAN single point with density of states, 2 runs (36 atoms, 4×4×4 k-mesh, 7×7×7 k-mesh for the density of states, spin-polarised): 7.2 to 13 min each on 16 vCPUs (AMD EPYC)."]}}